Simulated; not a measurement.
{"formula": "KBiGeS4", "space_group": "P2_1/c", "property": "phonon spectrum", "method": {"name": "harmonic phonons by finite displacements in r²SCAN+rVV10", "program": "The DFT code for the forces and phonopy 4.13 for the interpolation, with our own scripts for the force constants and sums", "known_error": "In our tests of r²SCAN on insulators without moments, the highest optical frequency at Γ, without any longitudinal shift, was typically 1.3% from the measured one (91 crystals) and the entropy at 298 K 1.2% (62), with nine in ten within about 6 and 4%, but one soft polar mode was 30% too low."}, "notes": ["The force constants are from frozen waves at 8 distinct wavevectors, on a superlattice that is at least 13 Å across.", "The LO–TO splitting is from Born charges and ε∞ found by perturbation theory with r²SCAN.", "The optical frequencies at Γ are without the shift of the longitudinal modes.", "The sums over the modes are given whether or not the crystal survives to each temperature, and leave out anharmonicity and thermal expansion.", "An instability between the calculated wavevectors could be missed, as could a weak one to a uniform strain.", "The Debye temperature is that of a Debye spectrum with the same mean frequency, and can lie far from the usual one, which rests on the sound waves.", "The dispersion's lines are in the reciprocal axes of the conventional cell, and run from Γ up to the wave that doubles the primitive cell. A point with * is interpolated, which is least sure for the lowest branches, and can make a real mode imaginary. At ζ = 0 the longitudinal modes have their shift for that direction.", "Wavevectors q are in the reciprocal axes of the conventional cell.", "The vibrations are calculated without spin–orbit coupling, which can shift them with such heavy atoms.", "The remaining notes are on the crystal's structure and ground state.", "Without spin–orbit coupling, the gap in r²SCAN+rVV10 of a compound of Pb, Bi or Po can be far wider than the real one, as it is in PbTe and Bi₂Te₃.", "With spin–orbit coupling a gap in r²SCAN+rVV10 is usually too narrow, so it needn't be nearer the real one than the gap without."], "structure": {"cell": {"a": 6.587, "b": 6.751, "c": 17.085, "beta": 107.78}, "sites": [["K", "4e", 0.2266, 0.2486, 0.4655], ["Bi", "4e", 0.2627, 0.2012, 0.2184], ["Ge", "4e", 0.2906, 0.7335, 0.8448], ["S", "4e", 0.08, 0.7487, 0.4226], ["S", "4e", 0.0873, 0.6775, 0.7156], ["S", "4e", 0.4788, 0.5108, 0.1303], ["S", "4e", 0.5043, 0.0011, 0.1394]], "relaxed_in": "r²SCAN+rVV10", "starting_structure": "a measured one from the Crystallography Open Database"}, "values": {"has_imaginary_modes": false, "highest_frequency_cm-1": 435, "optical_frequencies_at_gamma_cm-1": [20, 28, 42, 45, 48, 49, 50, 53, 54, 54, 59, 61, 71, 72, 74, 80, 85, 87, 87, 88, 94, 96, 96, 101, 103, 105, 108, 112, 114, 120, 121, 123, 124, 126, 127, 129, 130, 131, 131, 137, 142, 146, 149, 158, 162, 166, 167, 185, 186, 191, 192, 203, 204, 218, 219, 219, 219, 235, 240, 240, 250, 256, 256, 266, 266, 367, 367, 370, 372, 387, 390, 390, 393, 393, 393, 394, 397, 415, 416, 417, 417], "highest_longitudinal_frequency_at_gamma_cm-1": 434, "frequencies_at_zone_boundary_cm-1": {"q = (0, 0, 1/2)": [14, 14, 18, 18, 29, 29, 47, 47, 49, 49, 54, 54, 57, 57, 67, 67, 73, 73, 82, 82, 87, 87, 91, 91, 96, 96, 102, 102, 107, 107, 112, 112, 120, 120, 124, 124, 127, 127, 131, 131, 134, 134, 143, 143, 150, 150, 163, 163, 167, 167, 186, 186, 192, 192, 204, 204, 219, 219, 219, 219, 240, 240, 250, 250, 256, 256, 266, 266, 367, 367, 372, 372, 390, 390, 393, 393, 393, 393, 397, 397, 416, 416, 418, 418], "q = (1/2, 0, 0)": [26, 31, 34, 38, 39, 41, 44, 44, 49, 57, 58, 64, 65, 66, 68, 73, 75, 83, 85, 88, 89, 90, 90, 91, 95, 95, 96, 99, 106, 107, 110, 114, 116, 122, 124, 124, 127, 129, 129, 133, 136, 140, 142, 145, 151, 152, 154, 156, 173, 174, 182, 182, 186, 187, 196, 196, 210, 211, 217, 224, 237, 244, 245, 249, 270, 273, 273, 274, 368, 368, 370, 372, 383, 386, 388, 389, 394, 394, 394, 394, 419, 426, 426, 435], "q = (1/2, 0, 1/2)": [29, 29, 39, 39, 41, 41, 45, 45, 51, 51, 60, 60, 65, 65, 69, 69, 82, 82, 86, 86, 89, 89, 90, 90, 95, 95, 101, 101, 103, 103, 112, 112, 122, 122, 124, 124, 126, 126, 131, 131, 139, 139, 143, 143, 151, 151, 156, 156, 173, 173, 182, 182, 187, 187, 196, 196, 210, 210, 222, 222, 239, 239, 248, 248, 271, 271, 274, 274, 368, 368, 371, 371, 384, 384, 389, 389, 394, 394, 394, 394, 421, 421, 432, 432], "q = (0, 1/2, 0)": [35, 35, 38, 38, 41, 41, 43, 43, 55, 55, 56, 56, 73, 73, 74, 74, 81, 81, 87, 87, 92, 92, 97, 97, 98, 98, 102, 102, 107, 107, 111, 111, 118, 118, 121, 121, 128, 128, 131, 131, 137, 137, 143, 143, 150, 150, 155, 155, 183, 183, 185, 185, 196, 196, 198, 198, 221, 221, 225, 225, 236, 236, 238, 238, 262, 262, 263, 263, 367, 367, 368, 368, 388, 388, 389, 389, 403, 403, 405, 405, 415, 415, 420, 420], "q = (0, 1/2, 1/2)": [36, 36, 37, 37, 41, 41, 43, 43, 55, 55, 56, 56, 74, 74, 74, 74, 81, 81, 88, 88, 93, 93, 94, 94, 98, 98, 101, 101, 105, 105, 112, 112, 118, 118, 122, 122, 128, 128, 129, 129, 139, 139, 142, 142, 151, 151, 154, 154, 183, 183, 184, 184, 197, 197, 197, 197, 222, 222, 224, 224, 236, 236, 237, 237, 262, 262, 263, 263, 367, 367, 367, 367, 388, 388, 389, 389, 403, 403, 405, 405, 416, 416, 419, 419], "q = (1/2, 1/2, 1/2)": [39, 39, 40, 40, 48, 48, 48, 48, 60, 60, 62, 62, 66, 66, 75, 75, 81, 81, 83, 83, 94, 94, 95, 95, 100, 100, 102, 102, 107, 107, 113, 113, 117, 117, 118, 118, 127, 127, 134, 134, 143, 143, 146, 146, 148, 148, 149, 149, 183, 183, 184, 184, 195, 195, 196, 196, 207, 207, 208, 208, 238, 238, 239, 239, 267, 267, 268, 268, 367, 367, 367, 367, 385, 385, 385, 385, 405, 405, 406, 406, 421, 421, 422, 422], "q = (1/2, 1/2, 0)": [40, 40, 40, 40, 46, 46, 50, 50, 60, 60, 62, 62, 66, 66, 75, 75, 80, 80, 85, 85, 93, 93, 95, 95, 98, 98, 105, 105, 106, 106, 113, 113, 116, 116, 122, 122, 124, 124, 134, 134, 142, 142, 145, 145, 149, 149, 149, 149, 183, 183, 184, 184, 195, 195, 197, 197, 207, 207, 208, 208, 238, 238, 239, 239, 267, 267, 268, 268, 367, 367, 367, 367, 385, 385, 386, 386, 405, 405, 407, 407, 421, 421, 422, 422]}, "dispersion_cm-1": {"(ζ, 0, 0)": {"ζ = 0": [0, 0, 0, 20, 28, 42, 45, 48, 49, 53, 54, 54, 55, 60, 61, 71, 72, 74, 81, 85, 87, 88, 88, 94, 96, 96, 101, 103, 105, 108, 112, 120, 121, 122, 123, 126, 127, 129, 130, 131, 131, 137, 142, 146, 147, 149, 162, 163, 166, 167, 185, 186, 192, 193, 203, 206, 219, 219, 219, 235, 240, 240, 250, 256, 256, 260, 266, 272, 367, 367, 372, 372, 387, 390, 390, 393, 393, 393, 396, 397, 415, 416, 417, 431], "ζ = 1/4*": [24, 24, 30, 32, 42, 43, 44, 47, 50, 52, 54, 58, 65, 66, 67, 68, 73, 74, 81, 82, 87, 88, 90, 91, 95, 98, 99, 104, 104, 109, 114, 118, 121, 121, 122, 123, 127, 128, 133, 133, 137, 139, 141, 145, 147, 148, 157, 163, 170, 170, 185, 186, 188, 190, 199, 200, 213, 214, 224, 227, 229, 245, 248, 254, 267, 269, 269, 273, 367, 368, 371, 372, 385, 388, 390, 390, 393, 394, 395, 395, 417, 420, 430, 430], "ζ = 1/2": [26, 31, 34, 38, 39, 41, 44, 44, 49, 57, 58, 64, 65, 66, 68, 73, 75, 83, 85, 88, 89, 90, 90, 91, 95, 95, 96, 99, 106, 107, 110, 114, 116, 122, 124, 124, 127, 129, 129, 133, 136, 140, 142, 145, 151, 152, 154, 156, 173, 174, 182, 182, 186, 187, 196, 196, 210, 211, 217, 224, 237, 244, 245, 249, 270, 273, 273, 274, 368, 368, 370, 372, 383, 386, 388, 389, 394, 394, 394, 394, 419, 426, 426, 435]}, "(0, ζ, 0)": {"ζ = 0": [0, 0, 0, 20, 28, 42, 48, 49, 50, 53, 54, 54, 59, 59, 61, 71, 72, 76, 80, 85, 87, 88, 94, 96, 96, 101, 103, 105, 107, 108, 115, 115, 121, 123, 123, 126, 126, 127, 129, 131, 131, 131, 137, 144, 146, 149, 158, 162, 167, 171, 185, 191, 192, 197, 203, 204, 218, 219, 219, 233, 235, 240, 248, 250, 256, 259, 265, 266, 367, 367, 370, 372, 387, 390, 392, 393, 393, 394, 397, 406, 415, 417, 417, 418], "ζ = 1/4*": [19, 22, 33, 34, 37, 38, 45, 48, 51, 55, 56, 56, 65, 71, 73, 76, 76, 80, 80, 88, 90, 92, 94, 97, 99, 100, 102, 102, 107, 110, 113, 113, 117, 122, 122, 124, 124, 127, 127, 131, 133, 137, 137, 139, 147, 152, 155, 159, 174, 176, 188, 190, 190, 197, 201, 202, 218, 220, 222, 229, 234, 238, 242, 246, 260, 262, 264, 264, 366, 367, 369, 370, 387, 389, 390, 391, 399, 399, 403, 406, 415, 416, 419, 419], "ζ = 1/2": [35, 35, 38, 38, 41, 41, 43, 43, 55, 55, 56, 56, 73, 73, 74, 74, 81, 81, 87, 87, 92, 92, 97, 97, 98, 98, 102, 102, 107, 107, 111, 111, 118, 118, 121, 121, 128, 128, 131, 131, 137, 137, 143, 143, 150, 150, 155, 155, 183, 183, 185, 185, 196, 196, 198, 198, 221, 221, 225, 225, 236, 236, 238, 238, 262, 262, 263, 263, 367, 367, 368, 368, 388, 388, 389, 389, 403, 403, 405, 405, 415, 415, 420, 420]}, "(0, 0, ζ)": {"ζ = 0": [0, 0, 0, 20, 28, 42, 45, 48, 49, 51, 53, 54, 54, 59, 61, 71, 72, 74, 80, 85, 87, 87, 88, 94, 96, 96, 103, 103, 105, 108, 112, 115, 120, 121, 123, 123, 127, 127, 129, 130, 131, 137, 142, 146, 149, 150, 162, 165, 166, 167, 185, 186, 191, 192, 203, 204, 219, 219, 219, 219, 240, 240, 250, 250, 256, 256, 266, 266, 367, 367, 372, 372, 390, 390, 393, 393, 393, 393, 397, 397, 415, 416, 417, 418], "ζ = 1/4*": [8, 10, 15, 19, 25, 39, 46, 48, 49, 49, 53, 54, 55, 58, 64, 70, 72, 74, 80, 84, 87, 87, 89, 93, 95, 98, 103, 103, 106, 108, 111, 114, 120, 120, 124, 125, 126, 127, 129, 132, 132, 136, 142, 145, 149, 150, 162, 164, 166, 167, 185, 186, 191, 192, 203, 204, 219, 219, 219, 219, 240, 240, 250, 250, 256, 256, 266, 266, 367, 367, 372, 372, 390, 390, 393, 393, 393, 393, 397, 397, 415, 416, 418, 418], "ζ = 1/2": [14, 14, 18, 18, 29, 29, 47, 47, 49, 49, 54, 54, 57, 57, 67, 67, 73, 73, 82, 82, 87, 87, 91, 91, 96, 96, 102, 102, 107, 107, 112, 112, 120, 120, 124, 124, 127, 127, 131, 131, 134, 134, 143, 143, 150, 150, 163, 163, 167, 167, 186, 186, 192, 192, 204, 204, 219, 219, 219, 219, 240, 240, 250, 250, 256, 256, 266, 266, 367, 367, 372, 372, 390, 390, 393, 393, 393, 393, 397, 397, 416, 416, 418, 418]}}, "density_of_states": {"bin_width_cm-1": 25, "percent_of_modes": [1, 9, 9, 13, 12, 11, 4, 8, 5, 5, 5, 0, 0, 0, 5, 7, 6, 1]}, "mean_frequency_cm-1": 181, "mean_frequency_by_element_cm-1": {"K": 98, "Bi": 71, "Ge": 213, "S": 221}, "debye_temperature_of_the_mean_frequency_K": 348, "widest_gap_cm-1": 91, "branch_groups": [{"branches": 68, "range_cm-1": [0, 275], "kinetic_energy_percent": {"S": 53, "Bi": 18, "K": 18, "Ge": 12}}, {"branches": 4, "range_cm-1": [366, 373], "kinetic_energy_percent": {"S": 93}}, {"branches": 8, "range_cm-1": [383, 407], "kinetic_energy_percent": {"S": 72, "Ge": 28}}, {"branches": 4, "range_cm-1": [415, 435], "kinetic_energy_percent": {"S": 66, "Ge": 34}}], "zero_point_energy_meV_per_atom": 33.7, "vibrational_free_energy_meV_per_atom": {"50 K": 33, "100 K": 28, "200 K": 6, "298 K": -25, "600 K": -165, "1000 K": -408}, "vibrational_entropy_J_per_K_mol_atoms": {"50 K": 5.5, "100 K": 13.8, "200 K": 26.5, "298 K": 35.3, "600 K": 52.0, "1000 K": 64.5}, "isochoric_heat_capacity_J_per_K_mol_atoms": {"50 K": 8.6, "100 K": 15.4, "200 K": 21.0, "298 K": 22.9, "600 K": 24.4, "1000 K": 24.7}, "isochoric_specific_heat_at_298_K_J_per_g_K": 0.357, "mean_on_site_force_constant_N_per_m": {"K": 25, "Bi": 92, "Ge": 276, "S": 117}, "rms_displacement_along_one_axis_at_298_K_Å": {"K": 0.17, "Bi": 0.128, "Ge": 0.111, "S": 0.132}, "rms_displacement_along_one_axis_at_0_K_Å": {"K": 0.07, "Bi": 0.039, "Ge": 0.043, "S": 0.059}, "rms_displacement_by_axis_at_298_K_Å": {"K": {"a": 0.173, "b": 0.194, "c": 0.136}, "Bi": {"a": 0.108, "b": 0.136, "c": 0.138}, "Ge": {"a": 0.098, "b": 0.111, "c": 0.118}, "S": {"a": 0.125, "b": 0.139, "c": 0.133}}}, "ground_state": {"method": "r²SCAN+rVV10", "program": "dft", "energy_above_hull_meV_per_atom": 0, "magnetic_order": "none"}, "notes_on_the_results": {"notes": ["The zone's boundary is listed only where a wave doubles the cell. The softest mode there has 55% of its kinetic energy on Bi, 25% on S and 14% on Ge, and moves the atoms mostly along b."]}, "run_times": {"this_property": ["r²SCAN+rVV10 single point, 191 runs: from 19 s (28 atoms, 64 k-points) to 5.2 min (56 atoms, 32 k-points) on 16 vCPUs, summing to 6.2 h.", "r²SCAN DFPT permittivity and Born charges with their ground state (28 atoms, 24 k-points, further k-points of its own for the field's response): 70 s on 16 vCPUs (Intel Xeon).", "phonopy, phonon spectrum and thermal properties from given force constants (28 atoms): 16 s on 4 vCPUs (Intel Xeon).", "phonopy, phonon density of states from given force constants (28 atoms): 3 s on 4 vCPUs (Intel Xeon).", "phonopy, phonon dispersion from given force constants (28 atoms): 3 s on 4 vCPUs (Intel Xeon).", "Together these used 99 vCPU-hours."]}}